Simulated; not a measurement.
{"formula": "WO3", "space_group": "P4/nmm", "property": "a calculation that gave no result", "of": {"calculation": "a search for hops corrected by DFT", "settings": {"ion": "O", "by": "interstitial", "charge": 0, "directions": 1}}, "method": {"name": "a search for hops corrected by DFT, for the crystal as relaxed in r²SCAN", "program": "UPET 0.3.1, and the DFT code"}, "notes": ["The remaining notes are on the crystal's structure and ground state.", "A real form can lie above another if it is made at high pressure or temperature. DFT can also misrank two forms, as r²SCAN puts rutile above anatase, and hcp Co above bcc."], "caution": "The crystal's structure or ground state is in some doubt; see the notes after the results.", "structure": {"origin_choice": 2, "cell": {"a": 5.3, "c": 3.97}, "sites": [["W", "2c", 0.25, 0.25, 0.0702], ["O", "2c", 0.25, 0.25, 0.5083], ["O", "4d", 0, 0, 0]], "relaxed_in": "r²SCAN", "starting_structure": "a calculated one from the Materials Project"}, "ground_state": {"method": "r²SCAN", "program": "dft", "energy_above_hull_meV_per_atom": 10, "magnetic_order": "none"}, "notes_on_the_results": {"notes": ["No barrier is given for interstitial O in a neutral cell, since one candidate hop's saddle wasn't reached or wasn't sought, and the learned potential's rough energy halfway along it leaves open that this hop gives a lower path. The search ran in the learned potential PET-MAD, in a supercell of 64 atoms that repeats every 10.6 Å, with the crystal's lattice held. The supercell is neutral, but its interstitial may pass charge to the crystal's bands, and a real one may be charged. In PET-MAD the perfect supercell is slightly unstable: relaxed from small random shifts, its atoms end up to 0.20 Å from their sites, and its energy falls by 6.0 meV per atom, or 0.38 eV in all. The hops are those of the distorted supercell, with one of each kind standing for the rest. As the potential relaxes it, without DFT, the interstitial can rest in several forms. Form A is at (0.01, 0.17, 0.41), with 1 W at 1.88 Å and 1 O at 1.45 Å. Form B, which is 0.33 eV higher, is at (0.01, 0.61, 0.22), with 1 W at 1.95 Å and 1 O at 1.47 Å. Form C, which is 0.39 eV higher, is a pair of O atoms 1.64 Å apart that share one O2 site. Form D, which is 0.33 eV higher, is a pair of O atoms 1.51 Å apart that share one O2 site. Energies are counted from the interstitial's lowest form, and the potential's values, with the same correction for the cell's size, are in brackets. Those, and the lengths of the hops, come from structures that the potential relaxed and DFT didn't. The interstitial's hop calculated in r²SCAN is one from form A to form C, in which the interstitial only turns in place, 2 atoms moving by 1.16 and 0.75 Å, with its saddle at 0.58 eV (0.56). The potential's own energies, on structures that it relaxed and DFT didn't, give 0.56 eV. Taken as they stand, DFT's give a path along ⟨110⟩ at 0.58 eV, which includes +0.14 eV for the cell's size, from structures that the potential relaxed and DFT didn't. That figure fails a check, so it may be far off, and doesn't count as a value. The path also needs 3 other kinds of hop, with lower saddles, which only the potential calculated. For such a defect a potential can be much farther from DFT than for a simple ion in a salt. In the supercell the potential has 0.41 eV for the saddle that limits its own easiest path, and on the same structures, with no atom moved, a second potential, PET-OMat, has 0.56 eV.", "The remaining notes are on the crystal's structure and ground state.", "The crystal lies 10 meV per atom above another structure of this formula, a measured one (COD 2106293) in space group P-1.", "At its size, the gap in r²SCAN is typically 20 to 40% too narrow, by our tests, and can be under half the real one."]}, "run_times": {"this_calculation": ["The learned potential PET-MAD, relaxations and nudged elastic bands for an interstitial's hops (65 atoms, at least 10 paths, minima and saddles relaxed again with 321 atoms): 63 min on 16 vCPUs (AMD EPYC).", "The learned potential PET-MAD, finite-difference Hessian to precondition DFT's steps, 2 runs (65 atoms): 51 to 59 s each on 4 vCPUs (AMD EPYC).", "r²SCAN single point, 4 runs (65 atoms, 2×2×2 k-mesh, spin-polarised): 22 to 30 s each on 16 vCPUs (AMD EPYC), summing to 1.7 min.", "Together these used 17 vCPU-hours."]}}